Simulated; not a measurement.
{"formula": "Sc2Te3", "space_group": "R-3c", "property": "spin–orbit splittings at the band edges", "method": {"name": "r²SCAN with spin–orbit coupling", "program": "dft", "known_error": "In our tests on 11 semiconductors with no atom heavier than tellurium, r²SCAN's split-off energies were typically 5% under the measured ones (in Carrier and Wei, arXiv:cond-mat/0403409), while its gaps are usually too narrow, and its spin splittings have had only one test against measurement (Sakano et al., arXiv:1205.3005)."}, "notes": ["The bands, and so the gap, were made self-consistent with spin–orbit coupling, with no atom moved.", "The crystal has an inversion, which with time reversal keeps every level twofold, so no band's spins are split.", "Coordinates of k are in the reciprocal axes of the conventional cell.", "The remaining notes are on the crystal's structure and ground state.", "Without spin–orbit coupling, a narrow gap in r²SCAN+rVV10 of a compound of Sb, Te, Hg or Tl can be too wide as well as too narrow.", "With spin–orbit coupling a gap in r²SCAN+rVV10 is usually too narrow, so it needn't be nearer the real one than the gap without."], "values": {"r²SCAN_gap_without_the_coupling_eV": 0.61, "r²SCAN_gap_with_the_coupling_eV": 0.36, "valence_top_at": "Γ", "conduction_bottom_at": "zone-boundary point k = (0, 0.5, 1)", "valence_split_off_energy_eV": 0.95, "valence_spin_splitting_meV": 0, "valence_spin_splitting_coefficient_α_eV_Å": 0, "conduction_spin_splitting_meV": 0, "conduction_spin_splitting_coefficient_α_eV_Å": 0}, "structure": {"cell": {"a": 7.229, "c": 19.929}, "sites": [["Sc", "12c", 0, 0, 0.1605], ["Te", "18e", 0.3217, 0, 0.25]], "relaxed_in": "r²SCAN+rVV10", "starting_structure": "a calculated one from the Alexandria database"}, "ground_state": {"method": "r²SCAN+rVV10", "program": "dft", "energy_above_hull_meV_per_atom": 37, "magnetic_order": "none"}, "notes_on_the_results": {"notes": ["Without the coupling, the valence edge at Γ has three levels within 158 meV. With it, the second pair of levels there lies 117 meV lower than the first, and the third 1.02 eV lower. That fits one threefold level which the crystal field has split, with a split-off energy of 950 meV, though the levels' orbitals weren't examined.", "Without the coupling, the conduction edge isn't a threefold level that lies clear of the other bands, so it gets no split-off energy.", "The remaining notes are on the crystal's structure and ground state.", "The crystal lies 37 meV per atom above another structure of this formula, a measured one (COD 9008008) in space group Fddd."]}, "run_times": {"this_property": ["r²SCAN single point, 2 runs (10 atoms): 7 s (50 k-points) and 10 s (5×5×5 k-mesh) on 4 vCPUs (AMD EPYC).", "r²SCAN single point with band energies, 2 runs (10 atoms, 108 k-points): 10 s (bands at 9 k-points) and 22 s (bands at 61 k-points) on 4 vCPUs (AMD EPYC).", "r²SCAN+SOC single point with band energies (10 atoms, 4×4×4 k-mesh, with a search for the band edges over many further k-points): 12 s on 16 vCPUs (AMD EPYC).", "Together these used 6.5 vCPU-minutes."]}}